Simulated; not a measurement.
{"formula": "BaAlSiH", "space_group": "P3m1", "property": "Bader charges", "method": {"name": "r²SCAN, with Bader's analysis of the density", "program": "our DFT code", "known_error": "In our tests on over 100 crystals, our DFT code's and VASP's mean charges of an element differed by 0.01 e in the median, and by about 0.3 e at most, in perchlorates, where our DFT code's match a calculation with all the electrons."}, "notes": ["A Bader charge is not an oxidation state: in a salt it's usually smaller, and in an alloy it also counts how the atoms share the space.", "Our own script averages the atoms' charges, and gives any maximum of the density on a bond between two like atoms of a non-metal or metalloid to those atoms."], "values": {"mean_charges_e": {"Ba": 1.3, "Al": 1.79, "Si": -2.28, "H": -0.81}, "mean_basin_volumes_Å3": {"Ba": 26.8, "Al": 9.2, "Si": 39.0, "H": 9.8}}, "structure": {"cell": {"a": 4.318, "c": 5.257}, "sites": [["Ba", "1a", 0, 0, 0], ["Al", "1b", "1/3", "2/3", 0.4622], ["Si", "1c", "2/3", "1/3", 0.5419], ["H", "1b", "1/3", "2/3", 0.1338]], "relaxed_in": "r²SCAN", "starting_structure": "a calculated one from the Materials Project"}, "ground_state": {"method": "r²SCAN", "program": "our DFT code", "energy_above_hull_meV_per_atom": 0, "magnetic_order": "none"}, "notes_on_the_results": {"notes": ["The remaining notes are on the crystal's structure and ground state.", "At its size, the gap in r²SCAN is typically 20 to 40% too narrow, by our tests, and can be under half the real one."]}, "run_times": {"this_property": ["Our DFT code, r²SCAN single point with Bader charges (4 atoms, 525 k-points): 5 s on 4 vCPUs (AMD EPYC)."]}}